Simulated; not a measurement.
{"material": "amorphous Si₅₈C₃₀H₆N₆ at 2.078 g/cm³", "family": "covalent amorphous films", "design": {"base": "Si", "second": "H", "second_percent": 6, "third": "C", "third_percent": 30, "fourth": "N", "fourth_percent": 6, "packing": 83}, "nominal_atomic_percent": {"C": 30.0, "H": 6.0, "N": 6.0, "Si": 58.0}, "method": "One cell of this glass, which learned potentials quenched from the melt and DFT then relaxed. One cell's values scatter about the glass's. Springs hindered gas molecules from forming while it was hot, and where there is Si they also hinder any O from bonding to C or H. The density is an input. So fast a quench leaves far more dangling bonds than a real film has, and the composition may really crystallise or unmix. VASP then calculated the cells in r²SCAN+rVV10 at one k-point, without spin. A cell counts as relaxed if no force is over 0.15 eV/Å. A learned potential proposes how the ions follow a strain or a field, and directions in which it slides are pinned. That can leave one cell's modulus a fifth too high. The moduli are Voigt's averages, an upper bound. Neighbours are counted within 0.4 Å of the sum of their covalent radii but not across four-membered rings, and their means are over the atoms other than hydrogen. The mean bond length averages each kind of bond's median, and leaves out bonds to hydrogen. The formation energy is from the elements' crystals and molecules, whose runs had their own cutoff and k-meshes, with no correction. The electrons' responses are plain r²SCAN's. The spectrum is of independent electrons on a finer mesh, with the empty bands raised by HSE06's shift. The index is at 633 nm, from ε∞ in a finite field, with that spectrum's dispersion. A defect's absorption can pull a cell's index below √ε∞.", "check_against_measurements": {"summary": "Against measurements on deposited films, at their measured densities, this method's mean error, and its root-mean-square error in a change, were: Young's modulus 15% high and 31% (9 cases, and 4 with no value); index 31% high and 76% (10 cases, and 7 with no value); dielectric constant κ 4% low and 23% (13 cases, and 1 with no value). Over amorphous materials of all sorts, they were 1% high and 2% for 50 bond lengths, and 1% high and 13% for 53 coordination numbers. The index did no better than predicting no change. No formation energy or thermal conductivity was compared.", "properties": {"Young's modulus": {"bar": "missed, with an error in a change of 31%, against a bar of 22% and 143% for predicting no change", "least_change_taken_as_resolved": "37%"}, "dielectric constant κ": {"bar": "missed, with an error in a change of 23%, against a bar of 15% and 40% for predicting no change", "least_change_taken_as_resolved": "27%"}, "mean bond length": {"bar": "missed, with an error in a change of 2.7% among films, against a bar of 2% and 22% for predicting no change", "least_change_taken_as_resolved": "4%"}, "mean coordination number": {"bar": "missed, with an error in a change of 13% (15% among films), against a bar of 10% and 69% for predicting no change", "least_change_taken_as_resolved": "17%"}}, "failed": {"refractive index": "an error in a change of 76%, against a bar of 3.5% and 18% for predicting no change"}}, "atoms_in_the_cell": {"C": 31, "H": 6, "N": 6, "Si": 60}, "density_g_per_cm3": 2.078, "youngs_modulus_gpa": 113.377, "mean_coordination": 3.711, "mean_bond_length_angstrom": 2.007, "formation_energy_ev_per_atom": 0.203, "pressure_gpa": -5.372, "bulk_modulus_gpa": 51.771, "shear_modulus_gpa": 49.946, "electronic_dielectric_constant": 8.05, "hse06_gap_between_levels_at_gamma_ev": 1.097, "failures": [], "structure_from_the_learned_potential": {"cubic_cell_side_angstrom": 11.972, "positions_angstrom": {"C": [[0.9, 7.757, 5.136], [2.536, 9.147, 0.567], [0.814, 8.147, 8.175], [8.518, 9.821, 0.967], [3.737, 6.838, 1.605], [3.898, 4.45, 3.361], [3.124, 9.375, 9.553], [9.463, 5.592, 3.431], [2.686, 3.387, 6.191], [2.805, 9.222, 3.23], [7.488, 11.719, 2.595], [7.001, 7.605, 2.885], [4.201, 0.143, 0.295], [6.781, 7.197, 11.892], [3.037, 4.885, 6.311], [1.447, 11.013, 4.669], [10.878, 4.66, 1.255], [1.497, 6.94, 10.944], [4.536, 11.888, 3.402], [1.877, 4.494, 0.924], [9.356, 5.428, 10.695], [2.416, 0.669, 9.699], [1.753, 11.702, 1.927], [6.024, 2.41, 2.182], [10.666, 11.695, 2.698], [5.481, 9.634, 1.387], [9.079, 2.316, 2.184], [4.976, 4.364, 0.313], [0.578, 7.095, 2.104], [3.436, 9.031, 6.364], [0.763, 4.607, 3.867]], "H": [[7.455, 8.991, 5.345], [10.928, 2.471, 4.18], [0.596, 10.577, 9.814], [6.387, 6.825, 9.146], [9.168, 9.677, 3.727], [11.667, 11.811, 6.668]], "N": [[0.24, 2.248, 2.046], [3.152, 2.216, 1.796], [9.594, 7.245, 0.939], [4.351, 7.179, 10.909], [6.77, 4.77, 3.911], [7.861, 4.928, 1.339]], "Si": [[6.447, 8.665, 4.282], [1.831, 6.371, 0.835], [2.541, 10.984, 0.399], [7.011, 8.517, 1.309], [3.895, 2.025, 6.6], [4.538, 1.171, 1.921], [2.998, 5.913, 7.922], [10.723, 1.476, 2.545], [0.451, 3.983, 2.042], [10.717, 6.396, 1.961], [7.647, 5.96, 3.0], [2.018, 10.865, 10.119], [2.901, 8.157, 10.956], [8.399, 6.221, 0.053], [5.938, 10.645, 2.979], [4.299, 10.647, 7.067], [4.923, 5.578, 6.571], [5.011, 6.3, 0.304], [5.897, 7.691, 10.25], [5.518, 10.859, 11.863], [1.421, 5.471, 9.711], [1.223, 8.897, 2.043], [10.336, 6.051, 9.307], [9.331, 4.161, 2.154], [4.256, 3.619, 10.608], [2.816, 11.11, 3.364], [3.725, 1.351, 10.887], [1.626, 1.446, 1.352], [5.008, 9.852, 9.527], [8.656, 1.887, 0.263], [2.508, 4.327, 4.565], [7.513, 1.558, 3.036], [10.041, 8.904, 0.46], [2.736, 0.414, 7.837], [0.104, 7.57, 9.769], [0.319, 10.913, 2.916], [0.024, 7.558, 6.671], [10.5, 4.232, 11.41], [9.981, 6.584, 7.069], [1.041, 1.592, 10.904], [4.841, 0.383, 5.25], [7.693, 11.553, 0.641], [7.097, 4.412, 5.615], [6.654, 3.522, 0.792], [2.61, 8.375, 7.971], [3.519, 3.912, 1.591], [3.854, 8.7, 1.781], [5.532, 3.583, 3.629], [1.037, 0.194, 6.126], [9.537, 5.089, 5.289], [3.64, 6.369, 3.443], [10.512, 2.093, 10.482], [1.031, 2.55, 6.45], [4.586, 7.665, 5.365], [2.075, 9.181, 4.978], [9.096, 10.705, 2.665], [6.5, 2.111, 5.243], [11.5, 3.712, 5.03], [1.186, 6.519, 3.829], [1.924, 3.748, 11.124]]}}, "structure_relaxed_by_dft": {"cubic_cell_side_angstrom": 11.972, "positions_angstrom": {"C": [[0.972, 7.664, 5.198], [2.524, 9.122, 0.587], [0.823, 8.143, 8.198], [8.497, 9.786, 0.9], [3.721, 6.795, 1.622], [3.945, 4.387, 3.353], [3.123, 9.397, 9.595], [9.487, 5.608, 3.401], [2.647, 3.81, 6.186], [2.832, 9.171, 3.254], [7.491, 11.669, 2.548], [6.966, 7.577, 2.859], [4.177, 0.129, 0.301], [6.778, 7.172, 11.87], [3.45, 4.951, 6.706], [1.424, 10.935, 4.659], [10.886, 4.632, 1.228], [1.451, 6.923, 10.98], [4.538, 11.879, 3.428], [1.882, 4.454, 0.909], [9.384, 5.412, 10.67], [2.393, 0.668, 9.723], [1.757, 11.675, 1.955], [6.034, 2.359, 2.136], [10.658, 11.628, 2.672], [5.461, 9.616, 1.369], [9.087, 2.29, 2.193], [4.982, 4.351, 0.315], [0.596, 7.055, 2.139], [3.45, 9.055, 6.41], [0.719, 4.531, 3.814]], "H": [[7.483, 8.976, 5.312], [11.002, 2.436, 4.401], [0.572, 10.567, 9.82], [6.341, 6.801, 9.133], [9.158, 9.589, 3.672], [11.783, 0.558, 6.375]], "N": [[0.225, 2.199, 2.052], [3.144, 2.193, 1.823], [9.632, 7.227, 0.906], [4.33, 7.169, 10.935], [6.814, 4.733, 3.875], [7.878, 4.915, 1.326]], "Si": [[6.463, 8.66, 4.261], [1.822, 6.334, 0.842], [2.528, 10.965, 0.417], [6.989, 8.498, 1.279], [3.003, 1.916, 6.151], [4.535, 1.143, 1.924], [2.927, 6.009, 8.116], [10.705, 1.394, 2.442], [0.431, 3.938, 2.011], [10.729, 6.366, 1.956], [7.661, 5.947, 2.965], [1.988, 10.859, 10.165], [2.875, 8.137, 10.973], [8.404, 6.212, 0.032], [5.933, 10.623, 2.958], [4.302, 10.731, 7.111], [5.137, 5.641, 6.544], [5.002, 6.275, 0.315], [5.865, 7.681, 10.246], [5.502, 10.849, 11.835], [1.188, 5.435, 9.715], [1.249, 8.859, 2.072], [10.379, 6.041, 9.265], [9.352, 4.146, 2.157], [4.313, 3.619, 10.559], [2.825, 11.059, 3.37], [3.698, 1.374, 10.927], [1.625, 1.408, 1.361], [5.019, 9.856, 9.57], [8.664, 1.858, 0.234], [2.457, 4.182, 4.382], [7.508, 1.504, 3.014], [10.05, 8.883, 0.436], [2.744, 0.432, 7.892], [0.085, 7.625, 9.812], [0.324, 10.859, 2.92], [0.015, 7.528, 6.705], [10.555, 4.24, 11.383], [9.87, 6.763, 7.047], [1.018, 1.615, 10.917], [4.768, 0.513, 5.259], [7.685, 11.521, 0.605], [7.213, 4.381, 5.567], [6.651, 3.507, 0.766], [2.618, 8.426, 8.03], [3.537, 3.879, 1.564], [3.861, 8.662, 1.779], [5.59, 3.511, 3.605], [1.216, 0.21, 6.042], [9.61, 5.163, 5.284], [3.685, 6.307, 3.465], [10.507, 2.094, 10.446], [0.944, 3.177, 6.975], [4.61, 7.735, 5.416], [2.098, 9.127, 5.009], [9.088, 10.639, 2.621], [6.591, 2.07, 5.204], [11.502, 3.725, 5.095], [1.204, 6.45, 3.856], [1.956, 3.734, 11.084]]}}, "run_times": ["melt and quenches on learned NEPs in LAMMPS, and an anneal on PET-MAD-S 1.6, 6 runs (102 to 106 atoms): 4,521 to 5,023 s each on 4 vCPUs (AMD EPYC).", "r²SCAN+rVV10 relaxation in VASP, 4 runs (103 to 106 atoms): 816 to 2,000 s each on 16 vCPUs (AMD EPYC).", "r²SCAN response to a field in VASP, with no result, 2 runs: 64 to 97 s each on 16 vCPUs (AMD EPYC, Intel Xeon).", "r²SCAN+rVV10 elastic constants in VASP, 4 runs (103 to 106 atoms): 945 to 1,799 s each on 16 vCPUs (AMD EPYC, Intel Xeon).", "HSE06 levels in VASP, 3 runs (103 to 106 atoms): 99 to 193 s each on 16 vCPUs (AMD EPYC, Intel Xeon).", "r²SCAN optical spectrum in VASP, 3 runs (103 to 106 atoms): 405 to 1,109 s each on 16 vCPUs (AMD EPYC, Intel Xeon).", "r²SCAN response to a field in VASP (103 atoms): 2,305 s on 16 vCPUs (AMD EPYC).", "r²SCAN+rVV10 force constants in VASP (103 atoms): 773 s on 16 vCPUs (AMD EPYC)."]}